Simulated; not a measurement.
{"film": "amorphous In–W–Zn oxide (In:W:Zn = 3:1:2)", "defect": "one added H", "series": "Added H atoms in amorphous In–W–Zn oxide (In:W:Zn = 3:1:2), from site to site", "method": "Plane-wave PAW DFT in our DFT code, at the one k-point (¼, ¼, ¼) and at the film's own fixed lattice. r²SCAN found the structures, with the middle of a smooth cutoff at 330 eV in the searches and then at 540 eV. HSE06, DD-PBE0 and HISS are single points at those structures, at 510 eV. DD-PBE0 has 1/ε∞ = 0.254 of exact exchange, by the film's calculated ε∞, and HISS is a double range-separated hybrid. An even number of electrons was relaxed without spin, and then tested for a lower magnetic state in r²SCAN, but in the hybrids' single points only at saddles with a narrow gap, and where W has about a fifth or more of r²SCAN's highest filled level. \"HSE06, relaxed\" is no single point, but has each structure converged again in HSE06. At each charge DFT relaxed starting structures about the site, and for a full shell that stayed there a learned potential proposed more. The lowest form at the site was taken, which needn't be the lowest in the cell. Where hops were searched, it then settled, step by step, into any lower minimum that it reaches with its electrons kept, either over less than 0.2 eV or, if that minimum is no hop away, by a way no higher than its lowest hop. Values are for the settled form unless they say otherwise. No search was made for single electrons on one or two W ions, which r²SCAN may not hold. H was searched throughout one sphere, of radius 3.5 Å about an O, so its forms lie at different places. At +1 it's a hydroxyl. At −1 it was searched as H⁻ on metal, and separately as a hydroxyl beside two electrons that metals trap within 4.2 Å of the H, and a level takes the lower of those in each method unless it says otherwise. That second search mostly began by drawing two metals together as the O between them made way, or by making room for a lone pair on any Sn, Sb or Ge. It had no learned potential, hops or settling, so how fast its form arises is unknown, and charge 0 wasn't started from it. A formation energy has the Fermi level at the conduction edge, counts O from ½O₂ and H from ½H₂ at rest, and has Kumagai and Oba's correction for a charge's images. A level (q/q′) is the Fermi level at which those charges tie. Levels are counted from the same method's conduction edge in the perfect cell, with its atoms at rest, so a negative one is in the gap and a positive one in the band. That edge is at Γ, from a 2×2×2 mesh. Electrons that spread over more than a quarter of the atoms are the band's, and give no value. Atoms' shares and charges, lengths and harmonic wavenumbers are r²SCAN's. A free energy adds the ideal gas and three modes for each atom that comes or goes, and no other change in the film's vibrations or edges. To see whether the glass itself had relaxed, each full shell's form was undone, with any missing O put back in the best of up to 25 holes. A form one hop away wasn't, and may include such a gain. It's the end of one of the lowest few hops, and others may end lower. A metal counts as bonded to O and to H within 2.65 and 2.45 Å for In, 2.55 and 2.25 Å for W and 2.5 and 2.25 Å for Zn. A bond to O is broken or made if it passes that by 0.15 Å on both sides. Coordinates are in Å from the O, the vacant site, the H or the middle of two H.", "film's_making": "The film is modelled by 6 cubic and periodic cells of 155 atoms, with no surface and no hydrogen of their own. They're fully oxidised (In at +3, W at +6, Zn at +2), so no cation dopes them, and they have no carriers. A learned potential cooled each from a melt, at 30 K/ps from 1,900 to 700 K, at no pressure. Its cations began mixed at random, and cells so small can't show whether they would separate. r²SCAN relaxed the cells to zero pressure, though a cube keeps a shear stress, mostly of 1 to 2 GPa, and aged them: it put a vacancy (neutral, and +2) or a proton at each O, or a hydride beside each metal atom, relaxed, undid that and relaxed again, and kept forms that were over 0.04 eV lower with no O–O or metal–metal bond. A wider search can still find lower ones. A sputtered or ALD film isn't made so, and its structure may differ.", "known_errors": "A random sample of defects was repeated, across some tens of amorphous oxides of In or Sn with various other cations. At the same structures, 34 r²SCAN levels differed in VASP by 0.03 eV, and 70 formation energies by 0.05 (root mean squares; 2 and 4% of the gap). From each method's conduction edge, 136 levels lay on average 0.53 eV higher in r²SCAN than in the RPA with G₀W₀'s edge, and 0.38 higher in HSE06 (20 and 14% of G₀W₀'s gap). DD-PBE0's and HISS's differed from the RPA's by 2 and 4% of it (root mean squares), though their gaps are 19 and 23% wider. None of those was a one-electron level, or that of a hydroxyl's own search. At 16 sites in ten oxides with other cations than In, Ga and Zn, about 50% more starts were added to r²SCAN's search for a hydroxyl at −1. Fourteen kept their energy within 0.05 eV. One came out 0.09 eV higher, and one 0.74 lower, which lowers its level by about a third of r²SCAN's gap. The following tests are of the same methods in amorphous In–Ga–Zn oxides. At 34 sites r²SCAN's search was repeated with twice the effort and another seed. Of their 60 forms, 49 kept their energy within 0.05 eV. Seven came out lower, by up to 0.4 eV (about 30% of r²SCAN's gap), and four higher, by up to 0.75. Forms in five compositions were relaxed again in cells eight times as large, in r²SCAN at the lower cutoff and with no new search. Some bare vacancies then gave their electrons to the band, and fell by 0.4 to 1.5 eV (30% of r²SCAN's gap or more), so the small cell can hold forms that a film wouldn't. They were all three neutral ones whose filled level lay within 0.3 eV of the conduction edge, three of 13 from there to 0.7, and seven of nine at +1 within 0.6, but none of 13 deeper forms. With electrons kept at the defect, 39 levels moved by 0.05 eV (root mean square; 4% of that gap), and 81 formation energies by 0.06, but 20 others, in which more than five atoms move over 0.5 Å, by 0.18 (15%). Those tests were made before the hydroxyl was searched at −1. With about twice the starts its energy stayed within 0.05 eV at 17 of 24 sites, fell at six, by up to 0.3 eV (about 25% of r²SCAN's gap), and rose at one, by 0.4. A site then also starts from the whole cell's other minima, which lowered about one in eight, by a median of 0.3 eV and up to 1.2. Others may be missed by as much. In cells eight times as large, 20 forms with two electrons trapped beside one H were relaxed again too. Five of the nine whose filled level lay over r²SCAN's conduction edge or within 0.3 eV of it gave them to the band, but none of 11 deeper ones. With their electrons kept, their levels moved by 0.05 eV (root mean square; 3% of r²SCAN's gap). With the hydroxyl, 13 r²SCAN levels differed in VASP by 0.02 eV (2% of the gap), and 11 lay on average 0.57 eV over the RPA's, HSE06's 0.36 over, DD-PBE0's 0.04 under and HISS's 0.06 over (19, 12, 1 and 2% of G₀W₀'s gap). The correction for images puts its whole charge at the H, which by a model of two point charges lowers its level by about 0.02 eV.", "lab_check": "Nothing that this method gives for defects in this film has been checked against measurements. Against six measured amorphous oxides with Sn or Mg, HSE06's gaps were on average 31% too narrow, and HISS's and DD-PBE0's 12 and 15% off (root mean squares). What follows is of the same method in oxides of In, Ga and Zn alone. We found no measured thermodynamic level or formation energy of this defect in an amorphous film, so those and their trends with composition are unchecked. r²SCAN and HSE06 make H a shallow donor in crystalline ZnO, In₂O₃ and β-Ga₂O₃, as H or muonium is observed to be, while DD-PBE0 and HISS put its (+1/−1) level 0.3 eV under β-Ga₂O₃'s conduction edge. In dense amorphous InGaZnO₄ each method makes the lowest H⁺ stabler than the lowest H⁻ up to the conduction edge, in all eight cells, and in HSE06 no neutral atom was stable at any of 58 sites, as measured carriers and muons imply. A hydroxyl beside two trapped electrons, which was searched after that check, is stabler than the cell's lowest H⁺ at the edge in one of them in DD-PBE0 and HISS, and in none in r²SCAN or HSE06. With no bar set, H⁻'s filled level there (at the 50 or so sites where it stood out from the valence band) was on average 27% shallower in HSE06 than a measured state that grows with H but may be OH's, and 3 to 6% deeper in HISS and DD-PBE0. Five of hydrogen's harmonic wavenumbers in crystalline ZnO and In₂O₃ were 5.3% from measured ones in r²SCAN (root mean square, with the stretches' anharmonicity taken out), which just misses our bar of 5%. HSE06's gap of amorphous InGaZnO₄ is 21% under measured ones, and DD-PBE0's and HISS's are 8 to 9% over.", "cell": {"atoms": "In30 W10 Zn20 O95", "side_Å": 12.61, "film's_density_g/cm³": 6.67}, "site": "cell 3, site 70, an O that was chosen at random, apart from its cell's others", "cell's_gap_eV": {"r²SCAN": 1.84, "HSE06": 2.94, "DD-PBE0": 3.7, "HISS": 3.83, "HSE06, relaxed": 3.01}, "calculated_static_permittivity_in_the_correction": 18.7, "charges": [{"charge": "+1", "starting_structures": "60, of which 11 went to another place or bonding", "hydrogen_is": "a hydroxyl", "hydrogen": [{"nearest_O_Å": 1.025, "next_O_Å": 1.44, "between_those_O_Å": 2.46, "nearest_O's_metals": "W at 2.15 Å (6 O), In at 2.25 Å (6 O), In at 2.25 Å (6 O)", "Bader_charge_e": 0.65}], "from_the_chosen_site_Å": 3.15, "film's_change": {"furthest_move": "O by 0.78 Å", "move_over_0.5_Å": "3 O and 1 Zn", "bonds_broken": "1 In–O and 1 Zn–O", "bonds_made": "2 In–O, 1 W–O and 1 Zn–O"}, "atoms_within_3.5_Å_xyz": "H 0.00 0.00 0.00; O -0.27 -0.86 -0.48; O 0.42 1.28 0.51; In -1.62 -0.04 -2.08; O -2.65 -0.28 -0.02; W -1.91 -1.93 0.41; In 1.44 -2.32 -0.43; O 2.75 -0.75 -0.11; O -0.45 2.02 -2.00; W -0.08 2.89 -0.37; In 0.83 1.62 2.55; O -1.65 -1.62 2.12; O -0.54 -3.21 0.16; Zn -2.83 1.35 1.08; O -1.51 1.33 2.63; In 3.11 1.26 -0.13; O -1.93 2.89 0.09", "H's_wavenumbers_cm⁻¹": [2526, 1181, 1113], "formation_energy_eV": {"r²SCAN": -0.63, "HSE06": -0.48, "DD-PBE0": -0.15, "HISS": -0.3, "HSE06, relaxed": -0.44}, "of_which_the_images'_correction_in_r²SCAN_eV": 0.07}, {"charge": "0", "searched_without": "any start from the hydroxyl beside trapped electrons, which with one electron may be a form too, and the lowest", "starting_structures": "2, of which 1 trapped their charge elsewhere in the film and 1 gave electrons to the conduction band", "no_form": "r²SCAN found none here, and the hybrids weren't tried."}, {"charge": "−1", "searched_as": "H⁻ on metal", "starting_structures": "45, of which 5 went to another place or bonding and 8 gave electrons to the conduction band", "hydrogen_is": "H on metal", "hydrogen": [{"nearest_O_Å": 2.463, "its_metals": "In at 1.73 Å (5 O)", "Bader_charge_e": -0.39}], "from_the_chosen_site_Å": 3.32, "film's_change": {"furthest_move": "O by 1.08 Å", "move_over_0.5_Å": "17 O, 2 Zn and 1 In", "bonds_broken": "9 In–O and 2 Zn–O", "bonds_made": "6 In–O and 5 Zn–O"}, "atoms_within_3.5_Å_xyz": "H 0.00 0.00 0.00; In 0.24 -0.56 1.62; O -0.35 0.94 -2.25; In 1.19 -0.49 -2.13; In -0.10 2.46 -0.87; O -0.57 -1.74 -1.90; O 1.92 1.63 -0.91; O -1.33 2.21 0.88; O 1.89 1.11 1.69; O -2.25 -0.17 1.85; O 2.70 -0.91 -0.76; O -0.26 -2.58 1.44; In -2.13 -0.04 -2.29; W 3.23 0.99 0.46; O -3.24 0.92 -0.56; O 2.12 -1.59 2.22; W -2.94 1.39 1.22", "H's_wavenumbers_cm⁻¹": [1796, 678, 586], "formation_energy_eV": {"r²SCAN": 0.24, "HSE06": 0.13, "DD-PBE0": -0.23, "HISS": -0.07, "HSE06, relaxed": 0.11}, "of_which_the_images'_correction_in_r²SCAN_eV": -0.01}, {"charge": "−1", "searched_as": "a hydroxyl beside two trapped electrons", "starting_structures": "103, of which 28 gave electrons to the conduction band, 32 went to another place or bonding and 5 trapped their charge elsewhere in the film", "hydrogen_is": "a hydroxyl", "hydrogen": [{"nearest_O_Å": 0.975, "next_O_Å": 1.93, "between_those_O_Å": 2.89, "nearest_O's_metals": "Zn at 2.15 Å (5 O), In at 2.25 Å (5 O), In at 2.27 Å (5 O)", "Bader_charge_e": 0.58}], "trapped_electrons": {"of_the_highest_filled_level": "In with 3 O has 23% (and gains 0.78 e), In with 5 O has 11% (and gains 0.30 e)", "closest_of_those_metals": "In–In at 2.76 Å, against 3.29 in the perfect film"}, "from_the_chosen_site_Å": 2.8, "film's_change": {"furthest_move": "O by 1.81 Å", "move_over_0.5_Å": "6 O and 3 Zn", "bonds_broken": "3 In–O and 1 Zn–O", "bonds_made": "2 In–O and 2 Zn–O"}, "atoms_within_3.5_Å_xyz": "H 0.00 0.00 0.00; O 0.38 0.78 0.44; O -1.10 -1.47 -0.60; O -0.75 0.64 -2.15; Zn 0.45 2.02 -1.31; In -1.47 1.47 1.56; O 2.08 -1.61 0.34; In 0.33 -2.64 0.42; In 2.15 0.08 1.65; W -0.82 -1.10 -2.48; O 0.96 -1.61 -2.20; In -2.74 -0.84 0.73; O -0.77 -2.14 2.16; O -0.46 0.53 3.31; O 2.16 1.51 -2.24", "H's_wavenumbers_cm⁻¹": [3539, 976, 860], "trapped_electrons'_Kohn–Sham_level_eV": {"r²SCAN": -1.25, "HSE06": -1.94, "DD-PBE0": -2.67, "HISS": -2.52, "HSE06, relaxed": -2.01}, "formation_energy_eV": {"r²SCAN": 0.07, "HSE06": -0.1, "DD-PBE0": -0.45, "HISS": -0.35, "HSE06, relaxed": -0.12}, "of_which_the_images'_correction_in_r²SCAN_eV": 0.07, "relaxed_at_+1,_in_r²SCAN_at_the_lower_cutoff": {"over_the_form_given_at_+1_eV": 0.22, "film's_furthest_atom_from_its_first_place_Å": 0.4}}], "level_(+1/−1)_from_the_conduction_edge_eV": {"r²SCAN": 0.35, "HSE06": 0.19, "DD-PBE0": -0.15, "HISS": -0.03, "HSE06, relaxed": 0.16}, "that_level_with_each_form_at_−1_eV": {"searched as H⁻ on metal": {"r²SCAN": 0.43, "HSE06": 0.3, "DD-PBE0": -0.04, "HISS": 0.12, "HSE06, relaxed": 0.27}, "searched as a hydroxyl beside two trapped electrons": {"r²SCAN": 0.35, "HSE06": 0.19, "DD-PBE0": -0.15, "HISS": -0.03, "HSE06, relaxed": 0.16}}, "stable_charge_at_the_conduction_edge,_before_any_hop": {"r²SCAN": "+1", "HSE06": "+1", "DD-PBE0": "−1", "HISS": "−1", "HSE06, relaxed": "+1"}, "those_methods_agree_on_it": false, "notes": ["At charge +1, it settled further once its search was pooled with another in this cell.", "In the first form at −1, the film doesn't go back once the defect is undone, but in r²SCAN stays 0.31 eV over where it began."], "note_on_the_runs": "A run of rough relaxations has up to four, with the time of all and the steps of the longest.", "run_times": ["rough r²SCAN relaxations of a search, in our DFT code, 63 runs (155 to 156 atoms): 81 to 2,481 s each on 4 vCPUs (AMD EPYC, Intel Xeon).", "relaxations with a learned potential, and not DFT, 2 runs (156 atoms): 6 to 7 s each on one shared H100.", "r²SCAN relaxation and single point, in our DFT code, 6 runs (155 to 156 atoms): 223 to 636 s each on 8 vCPUs (AMD EPYC, AMD EPYC 9755, Intel Xeon).", "single points in HSE06, DD-PBE0, HISS, with the search for lower states, in our DFT code, 4 runs (155 to 156 atoms): 42 to 96 s each on one H100.", "HSE06 relaxation and single point, in our DFT code, 4 runs (155 to 156 atoms): 24 to 35 s each on one H100.", "r²SCAN force constants by finite differences, in our DFT code, 3 runs (156 atoms): 210 to 1,010 s each on 8 vCPUs (AMD EPYC 9755, Intel Xeon).", "the molecule H₂ in each method, in our DFT code (2 atoms): 42 s on one H200.", "single points in r²SCAN, HSE06, DD-PBE0, HISS, with the search for lower states, in our DFT code (155 atoms): 117 s on one H100.", "single points in HSE06, with the search for lower states, in our DFT code (155 atoms): 39 s on one H100."]}